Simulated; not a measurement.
{"material": "amorphous SiO₂/largely crystalline HfO₂ with an oxide layer of 75% Al and 25% Ho", "family": "dipole layers between amorphous silica and largely crystalline hafnia", "design": {"dopant": "Al", "codopant": "Ho", "share": 25}, "added_cations_1e14_per_cm2": {"Al": 5.44, "Ho": 1.81}, "method": "Learned potentials made this structure. NEP89 quenched the two films, and PET-MAD relaxed them, and then, with every mass set to 25 u, melted the middle of the stack at 5000 K, held it at 3200 K for 4.5 ps, cooled it to 1400 K in 9 ps and then to 100 K, and relaxed it. r²SCAN in our DFT code at 500 eV (PAW, Γ point, dipole correction) then relaxed it for up to 12 steps, towards 0.12 eV/Å. Atoms tagged 0 stayed where the potentials put them, and those tagged 2 moved as one body. The undoped stacks' and crystalline oxides' values were calculated beforehand in our DFT code, with the same PAW files. A threshold shift is the vacuum step of a blank, which is the same stack with a layer of HfO₂, less this stack's. The learned potential is poor for open 4f shells, so it melted Y in place of Ho, and only the DFT relaxation tells the two apart. There Ho is trivalent, with its 4f electrons held in the core, so their levels are left out of the gap.", "check_against_measurements": "This method missed its check: for six elements, differences between mean shifts were 0.32 V off, where 0.25 was allowed and predicting no change gives 0.44. That supports a large change's direction, and not its size. The other quantities are unchecked. Measured with Al alone, in other stacks: +40 mV for each 10¹⁴/cm² (Suarez-Segovia et al., IEEE Electron Device Letters), and +0.12 V for 0.56 nm of its oxide (Zheng et al., IEEE Transactions on Electron Devices, 2022). No measured shift was compared for Ho.", "limits": "There is no silicon channel, gate metal or fixed charge, and the layer was put at the interface by hand. The potentials have no explicit long-range electrostatics. PET-MAD's energies favour large dipoles more than r²SCAN's do, so it probably exaggerates differences between layers. The slab's free faces can set its gap. The melt's height is fixed by an assumed volume for each oxide, which the added thickness mostly repeats.", "note": "This is one small glass. Its step scatters from glass to glass by 0.6 to 1.2 V, depending on the layer, so only the mean of many is a prediction. A state's shares are as our DFT code divides it among the atoms, and another division would give other shares.", "caution": "Some of these results are doubtful; see the notes after them.", "zero_of_the_shifts": "The blank only adds HfO₂ to HfO₂, which should shift nothing, yet its vacuum step lies 0.26 ± 0.05 V from that of the stack with no layer, for an unknown cause. So the zero of these shifts is unsure by about that much, and those from the blank were mostly more negative than the measured ones.", "threshold_shift_of_all_cells_V": {"mean": 0.084, "standard_error": 0.072, "cells": 127, "mean_from_the_stack_with_no_layer": 0.348}, "r2SCAN": {"vacuum_step_hafnia_less_silica_eV": -2.259, "slab_gap_eV": 3.867, "highest_filled_state_shares": {"Si": 0.03, "O": 0.96, "Hf": 0.0, "Al": 0.0, "Ho": 0.0}, "lowest_empty_state_shares": {"Si": 0.0, "O": 0.4, "Hf": 0.59, "Al": 0.01, "Ho": 0.0}, "threshold_shift_V": 0.719, "largest_force_left_eV_per_angstrom": 0.101, "dopants": {"Al": {"effective_coordination_number": 4.13, "oxygen_bond_angstrom": 1.777, "share_of_its_oxygens_on_Si": 0.74, "share_of_its_oxygens_on_Hf": 0.35}, "Ho": {"effective_coordination_number": 5.59, "oxygen_bond_angstrom": 2.27, "share_of_its_oxygens_on_Si": 0.5, "share_of_its_oxygens_on_Hf": 0.5}}, "Si_O_Si_bridges": 39, "oxygens_on_one_Si": 19, "O_O_bonds": 0}, "structure_from_the_learned_potentials": {"cell_angstrom": [10.5, 10.5, 29.0], "elements": "Si O Si O O O O Si Si Si O Si Si O O O O O Si O O O Si Si O O Si O O Si Si O Si O O O O O Si O O Si O O O O O Si Si O O O O Si Si O O O O O O Si Si O O O O Si O Si O O O Hf Hf O Hf Hf O Hf Hf O O O O O O O O O Hf Hf Hf O O O O O O O Hf Hf Hf Hf O O O O Hf O O O Hf O O Hf O O O O O Hf O O O O O Hf O O O O Hf O Hf Hf Hf Hf O O O O O Hf Al O O Ho O Al O Al Ho O Al O O Al O Al O O O O", "tags": "11111001000011011001110101010110000100111000010100101100000111001011101122211121121121111122211112121112121211111212221211212212111211111211122111111111111111111111", "positions_angstrom": [[6.526, 5.478, 9.597], [0.488, 0.448, 12.582], [2.529, 8.12, 13.348], [3.254, 1.826, 12.01], [7.186, 0.953, 9.548], [4.228, 0.771, 6.033], [3.615, 0.023, 8.387], [0.625, 5.459, 9.743], [8.544, 1.323, 6.148], [1.654, 8.799, 6.653], [7.317, 7.693, 6.13], [6.32, 3.353, 6.185], [8.593, 5.541, 11.692], [6.882, 3.874, 9.634], [10.498, 6.438, 8.574], [8.343, 6.081, 15.231], [7.983, 4.392, 12.842], [3.289, 8.769, 6.484], [4.272, 9.977, 7.002], [7.343, 6.066, 10.872], [2.475, 4.769, 14.199], [8.302, 0.719, 12.618], [1.027, 1.058, 5.864], [6.349, 2.333, 9.229], [3.034, 5.487, 8.05], [4.956, 1.988, 9.946], [7.544, 6.204, 6.772], [9.369, 8.938, 11.996], [8.376, 9.32, 8.013], [4.173, 2.801, 11.114], [8.871, 4.85, 14.232], [3.107, 3.1, 7.159], [0.102, 6.146, 6.994], [7.594, 2.522, 5.6], [7.888, 10.376, 5.733], [6.807, 2.385, 14.047], [9.104, 5.886, 6.465], [1.35, 9.315, 8.194], [4.034, 5.35, 14.256], [9.531, 0.208, 10.189], [9.918, 5.19, 10.828], [2.081, 4.222, 7.694], [1.308, 1.248, 7.469], [0.946, 4.78, 6.687], [2.177, 1.953, 5.086], [4.672, 3.768, 14.398], [8.712, 1.345, 7.793], [7.733, 1.044, 14.109], [7.343, 9.203, 6.733], [6.665, 4.953, 6.192], [5.767, 5.731, 13.903], [1.139, 9.95, 5.606], [5.317, 3.643, 11.858], [3.404, 5.417, 9.669], [8.544, 0.18, 8.917], [5.803, 9.532, 7.125], [6.145, 2.661, 7.663], [0.892, 7.412, 6.344], [7.179, 6.339, 8.351], [10.431, 4.684, 13.805], [1.088, 4.045, 9.029], [1.074, 4.788, 14.918], [2.012, 0.276, 8.581], [4.918, 3.121, 5.348], [2.036, 6.116, 10.32], [10.025, 1.533, 5.504], [1.753, 0.607, 10.097], [9.547, 10.496, 11.81], [3.337, 3.935, 10.296], [3.613, 2.255, 5.859], [4.955, 5.92, 9.779], [6.636, 0.126, 14.931], [2.198, 9.71, 22.065], [9.204, 8.038, 23.196], [0.465, 5.602, 21.587], [0.491, 6.39, 19.59], [9.25, 2.666, 20.944], [9.342, 2.416, 16.664], [9.213, 4.612, 22.093], [4.014, 5.307, 17.928], [5.817, 7.877, 19.46], [7.455, 6.793, 23.323], [5.799, 6.651, 17.833], [7.602, 1.178, 20.757], [5.702, 1.646, 22.77], [5.699, 1.589, 19.115], [7.429, 9.005, 19.751], [5.903, 9.912, 17.818], [2.708, 7.218, 17.603], [3.762, 1.117, 16.843], [3.945, 0.31, 22.602], [7.446, 0.31, 22.614], [5.701, 8.046, 23.189], [4.169, 8.979, 19.677], [3.874, 3.626, 20.701], [0.744, 6.05, 15.898], [0.631, 1.099, 16.825], [3.956, 9.232, 23.906], [9.37, 1.816, 18.887], [9.205, 1.642, 22.786], [0.47, 0.302, 18.856], [2.323, 2.58, 17.17], [4.052, 0.358, 18.74], [3.965, 5.605, 21.586], [3.875, 6.378, 19.707], [2.204, 1.646, 22.768], [7.599, 6.366, 19.627], [2.193, 7.139, 21.389], [6.253, 6.513, 15.712], [2.17, 1.85, 19.002], [8.703, 3.627, 15.273], [3.854, 1.082, 20.742], [2.163, 2.688, 21.013], [5.715, 4.619, 22.083], [2.086, 4.498, 18.2], [0.444, 0.308, 22.613], [5.695, 7.138, 21.383], [3.954, 6.791, 23.326], [9.234, 4.27, 17.87], [0.45, 9.228, 23.914], [2.236, 9.823, 18.394], [7.533, 0.533, 18.792], [7.444, 9.231, 23.914], [2.846, 9.481, 12.538], [2.214, 4.616, 22.084], [0.455, 6.787, 23.332], [7.558, 3.735, 20.317], [7.47, 5.602, 21.585], [0.444, 3.705, 20.526], [5.477, 4.285, 19.042], [3.979, 3.587, 16.923], [5.703, 9.711, 22.054], [7.224, 4.808, 18.373], [0.475, 8.953, 19.877], [0.352, 5.445, 17.8], [9.248, 8.029, 19.434], [5.649, 2.741, 20.821], [2.2, 8.041, 23.194], [4.956, 8.303, 15.758], [0.87, 3.518, 16.0], [0.433, 1.13, 20.777], [9.207, 7.135, 21.388], [9.198, 9.706, 22.068], [2.32, 8.011, 19.447], [9.074, 7.557, 15.954], [7.449, 8.189, 16.15], [2.273, 8.692, 14.958], [0.55, 10.364, 14.86], [9.232, 9.844, 18.25], [3.317, 7.705, 15.987], [9.122, 1.026, 15.042], [6.143, 3.896, 13.303], [5.573, 2.452, 15.991], [7.481, 1.819, 17.142], [2.214, 0.447, 11.746], [1.16, 7.46, 12.884], [9.556, 7.158, 17.604], [6.217, 9.442, 16.124], [9.893, 8.545, 14.776], [10.024, 7.842, 13.103], [8.971, 6.497, 12.923], [3.619, 6.917, 13.578], [6.473, 4.628, 16.522], [4.068, 5.991, 15.855]]}, "structure_after_r2SCAN": {"cell_angstrom": [10.5, 10.5, 29.0], "elements": "Si O Si O O O O Si Si Si O Si Si O O O O O Si O O O Si Si O O Si O O Si Si O Si O O O O O Si O O Si O O O O O Si Si O O O O Si Si O O O O O O Si Si O O O O Si O Si O O O Hf Hf O Hf Hf O Hf Hf O O O O O O O O O Hf Hf Hf O O O O O O O Hf Hf Hf Hf O O O O Hf O O O Hf O O Hf O O O O O Hf O O O O O Hf O O O O Hf O Hf Hf Hf Hf O O O O O Hf Al O O Ho O Al O Al Ho O Al O O Al O Al O O O O", "tags": "11111001000011011001110101010110000100111000010100101100000111001011101122211121121121111122211112121112121211111212221211212212111211111211122111111111111111111111", "positions_angstrom": [[6.569, 5.51, 9.621], [0.692, 0.561, 12.536], [2.817, 8.326, 13.446], [3.362, 1.956, 12.083], [7.189, 0.956, 9.554], [4.228, 0.771, 6.033], [3.615, 0.023, 8.387], [0.688, 5.487, 9.721], [8.544, 1.323, 6.148], [1.654, 8.799, 6.653], [7.317, 7.693, 6.13], [6.32, 3.353, 6.185], [8.735, 5.661, 11.665], [6.919, 3.905, 9.638], [10.498, 6.438, 8.574], [8.813, 6.262, 15.166], [8.277, 4.533, 12.866], [3.289, 8.769, 6.484], [4.272, 9.977, 7.002], [7.419, 6.1, 10.893], [2.99, 4.878, 13.923], [8.564, 0.632, 12.655], [1.027, 1.058, 5.864], [6.385, 2.359, 9.23], [3.034, 5.487, 8.05], [5.015, 2.077, 10.017], [7.544, 6.204, 6.772], [9.794, 8.962, 11.794], [8.376, 9.32, 8.013], [4.297, 2.925, 11.2], [9.318, 5.018, 14.154], [3.107, 3.1, 7.159], [0.102, 6.146, 6.994], [7.594, 2.522, 5.6], [7.888, 10.376, 5.733], [7.276, 2.505, 14.041], [9.104, 5.886, 6.465], [1.35, 9.315, 8.194], [4.492, 5.39, 14.328], [9.588, 0.316, 10.139], [9.996, 5.194, 10.792], [2.081, 4.222, 7.694], [1.308, 1.248, 7.469], [0.946, 4.78, 6.687], [2.177, 1.953, 5.086], [5.132, 3.826, 14.577], [8.712, 1.345, 7.793], [8.152, 1.143, 14.133], [7.343, 9.203, 6.733], [6.665, 4.953, 6.192], [6.076, 5.839, 13.848], [1.139, 9.95, 5.606], [5.469, 3.714, 11.975], [3.447, 5.471, 9.662], [8.544, 0.18, 8.917], [5.803, 9.532, 7.125], [6.145, 2.661, 7.663], [0.892, 7.412, 6.344], [7.179, 6.339, 8.351], [10.867, 4.877, 13.656], [1.147, 4.052, 9.054], [1.59, 4.884, 14.697], [2.012, 0.276, 8.581], [4.918, 3.121, 5.348], [2.078, 6.181, 10.29], [10.025, 1.533, 5.504], [1.83, 0.651, 10.101], [9.798, 10.538, 11.733], [3.43, 4.045, 10.406], [3.613, 2.255, 5.859], [5.001, 5.977, 9.781], [7.058, 0.325, 15.054], [2.841, 9.957, 21.987], [9.847, 8.285, 23.118], [1.108, 5.849, 21.509], [1.11, 6.628, 19.5], [9.906, 2.905, 20.87], [9.946, 2.628, 16.59], [9.856, 4.859, 22.015], [4.619, 5.426, 17.946], [6.424, 8.122, 19.363], [8.098, 7.04, 23.245], [6.384, 6.823, 17.779], [8.226, 1.425, 20.685], [6.345, 1.893, 22.692], [6.305, 1.801, 19.029], [8.046, 9.232, 19.71], [6.462, 10.046, 17.841], [3.107, 7.345, 17.516], [4.351, 1.234, 16.749], [4.588, 0.558, 22.524], [8.089, 0.557, 22.536], [6.344, 8.294, 23.111], [4.753, 9.179, 19.632], [4.495, 3.877, 20.58], [1.382, 6.147, 15.705], [1.17, 1.266, 16.746], [4.6, 9.48, 23.828], [9.991, 2.035, 18.836], [9.848, 1.889, 22.708], [1.075, 0.517, 18.779], [2.934, 2.733, 17.038], [4.628, 0.554, 18.689], [4.608, 5.852, 21.508], [4.47, 6.6, 19.628], [2.846, 1.893, 22.69], [8.258, 6.609, 19.53], [2.836, 7.386, 21.311], [6.71, 6.652, 15.671], [2.768, 2.045, 18.887], [9.241, 3.808, 15.212], [4.459, 1.324, 20.664], [2.804, 2.914, 20.925], [6.358, 4.866, 22.005], [2.641, 4.647, 18.01], [1.087, 0.555, 22.535], [6.338, 7.386, 21.305], [4.597, 7.038, 23.248], [9.929, 4.514, 17.75], [1.093, 9.475, 23.836], [2.835, 10.024, 18.335], [8.152, 0.754, 18.752], [8.087, 9.478, 23.836], [3.056, 9.665, 12.583], [2.857, 4.863, 22.006], [1.098, 7.034, 23.254], [8.239, 3.974, 20.236], [8.113, 5.85, 21.507], [1.094, 3.943, 20.465], [6.192, 4.552, 19.085], [4.686, 3.61, 17.199], [6.346, 9.958, 21.976], [7.896, 5.026, 18.29], [1.066, 9.184, 19.808], [1.014, 5.753, 17.658], [9.852, 8.252, 19.336], [6.292, 3.002, 20.704], [2.844, 8.289, 23.116], [5.374, 8.406, 15.808], [1.505, 3.565, 15.713], [1.082, 1.363, 20.702], [9.85, 7.382, 21.31], [9.841, 9.953, 21.99], [2.896, 8.213, 19.347], [9.509, 7.774, 15.853], [7.882, 8.349, 16.083], [2.579, 8.945, 15.027], [0.967, 10.544, 14.77], [9.821, 10.063, 18.177], [3.709, 7.767, 15.826], [9.567, 1.19, 15.007], [6.483, 3.936, 13.319], [6.164, 2.539, 16.062], [8.096, 2.067, 17.139], [2.381, 0.57, 11.719], [1.548, 7.531, 12.918], [10.155, 7.421, 17.456], [6.617, 9.564, 16.141], [10.266, 8.737, 14.624], [10.402, 7.94, 12.988], [9.268, 6.637, 12.826], [3.922, 7.204, 13.939], [7.022, 4.799, 16.497], [4.549, 6.01, 15.913]]}, "notes_on_the_results": {"known_limit": "Where our DFT code holds a lanthanide's 4f shell in the core, it uses pslibrary's PAW files with an added f projector. That projector was set by agreement with VASP, so a repeat in VASP isn't wholly independent. "}, "run_times": ["melt and quench of 2 cells with the learned potential PET-MAD, 64 runs (164 atoms): 3,241 to 6,886 s each on 4 vCPUs (AMD EPYC, Intel Xeon).", "r²SCAN relaxation in our DFT code, 128 runs (164 atoms): 120 to 968 s each on 16 vCPUs (AMD EPYC, Intel Xeon).", "HSE06 single point in our DFT code, 4 runs (164 atoms): 566 to 756 s each on 16 vCPUs (AMD EPYC, Intel Xeon)."]}